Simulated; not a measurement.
{"formula": "NaNbS2", "space_group": "P6_3/mmc", "property": "spin–orbit splittings at the band edges", "method": {"name": "r²SCAN with spin–orbit coupling", "program": "dft", "known_error": "In our tests on 11 semiconductors with no atom heavier than tellurium, r²SCAN's split-off energies were typically 5% under the measured ones (in Carrier and Wei, arXiv:cond-mat/0403409), while its gaps are usually too narrow, and its spin splittings have had only one test against measurement (Sakano et al., arXiv:1205.3005)."}, "notes": ["The bands, and so the gap, were made self-consistent with spin–orbit coupling, with no atom moved.", "The crystal has an inversion, which with time reversal keeps every level twofold, so no band's spins are split.", "Coordinates of k are in the reciprocal axes of the conventional cell."], "values": {"r²SCAN_gap_without_the_coupling_eV": 0.79, "r²SCAN_gap_with_the_coupling_eV": 0.79, "valence_top_at": "Γ", "conduction_bottom_at": "near k = (0.15, 0.15, 0)", "valence_spin_splitting_meV": 0, "valence_spin_splitting_coefficient_α_eV_Å": 0, "conduction_spin_splitting_meV": 0, "conduction_spin_splitting_coefficient_α_eV_Å": 0}, "structure": {"cell": {"a": 3.416, "c": 14.148}, "sites": [["Na", "2a", 0, 0, 0], ["Nb", "2b", 0, 0, 0.25], ["S", "4f", "1/3", "2/3", 0.1402]], "relaxed_in": "r²SCAN", "starting_structure": "a measured one from the Crystallography Open Database"}, "ground_state": {"method": "r²SCAN", "program": "dft", "energy_above_hull_meV_per_atom": 0, "magnetic_order": "none"}, "notes_on_the_results": {"notes": ["Without the coupling, neither edge is a threefold level that lies clear of the other bands, so no split-off energy is given.", "The remaining notes are on the crystal's structure and ground state.", "At its size, the gap in r²SCAN is typically 20 to 40% too narrow, by our tests, and can be under half the real one."]}, "run_times": {"this_property": ["r²SCAN+SOC single point with band energies (8 atoms, 128 k-points, with a search for the band edges over many further k-points): 6 s on 16 vCPUs (AMD EPYC)."]}}